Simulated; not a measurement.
{"formula": "MnRhAu2", "space_group": "P4/mmm", "property": "plasma frequency and Fermi velocity", "method": {"name": "r²SCAN", "program": "The DFT code and BoltzTraP2 26.3.1", "known_error": "In our tests on 28 metals, its plasma frequencies missed the measured ones by 13% in the median and were mostly too high, most of all in the magnets Fe and FeSn, at 1.7 and 2.6 times the measured."}, "notes": ["BoltzTraP2 interpolated the bands from 400 irreducible k-points. The sums over the Fermi surface are at 300 K, without spin–orbit coupling. The plasma frequency is Drude's, unscreened. All electrons are taken to have one mean free path λ, which isn't calculated. Correlations that make electrons heavier are left out.", "These are the figures of the magnetic order that is given, and can change much with that order.", "The remaining notes are on the crystal's structure and ground state.", "r²SCAN can give a metal moments that are too large, or that the real one lacks, and can choose the wrong order."], "values": {"plasma_frequency_eV": 4.69, "rms_fermi_velocity_1e5_m_per_s": 4.95, "resistivity_times_mean_free_path_1e-16_ohm_m2": 11.8, "lowest_plasma_frequency_eV": 4.41, "highest_plasma_frequency_eV": 4.83, "resistivity_times_mean_free_path_along_best_axis_1e-16_ohm_m2": 11.5, "resistivity_times_mean_free_path_along_worst_axis_1e-16_ohm_m2": 12.6}, "structure": {"cell": {"a": 3.961, "c": 4.024}, "sites": [["Mn", "1a", 0, 0, 0], ["Rh", "1c", 0.5, 0.5, 0], ["Au", "2e", 0, 0.5, 0.5]], "relaxed_in": "r²SCAN", "starting_structure": "a calculated one from the Alexandria database"}, "ground_state": {"method": "r²SCAN", "program": "dft", "energy_above_hull_meV_per_atom": 13, "magnetic_order": "antiferromagnetic"}, "notes_on_the_results": {"notes": ["The plasma frequency is 4.83 eV in the ab plane and 4.41 along c, with a root mean square of 4.69. On their own k-mesh, these sums have 0.54 states per eV and atom at the Fermi level.", "The resistivity times λ is 11.5 × 10⁻¹⁶ Ω m² in the ab plane and 12.6 along c, with a harmonic mean of 11.8."]}, "run_times": {"this_property": ["r²SCAN single point with band energies, 5 runs (8 atoms, 648 k-points, spin-polarised): from 11 s (bands at 72 k-points) to 26 s (bands at 320 k-points) on 16 vCPUs (AMD EPYC), summing to 95 s.", "BoltzTraP2, band interpolation and Boltzmann transport, 3 runs (8 atoms, 14 bands): from 11 s (72 irreducible k-points) to 15 s (164 irreducible k-points) on 4 vCPUs (AMD EPYC), summing to 40 s.", "Together these used 28 vCPU-minutes."]}}